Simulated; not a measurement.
{"formula": "YbMgGa4", "space_group": "P-6m2", "property": "Bader charges", "method": {"name": "r²SCAN, with Bader's analysis of the density", "program": "our DFT code", "known_error": "In our tests on over 100 crystals, our DFT code's and VASP's mean charges of an element differed by 0.01 e in the median, and by about 0.3 e at most, in perchlorates, where our DFT code's match a calculation with all the electrons."}, "notes": ["Sites are numbered by element in the order of the structure's list, and are given only where an element's atoms differ by 0.05 e or more.", "A Bader charge is not an oxidation state: in a salt it's usually smaller, and in an alloy it also counts how the atoms share the space.", "Our own script averages the atoms' charges, and gives any maximum of the density on a bond between two like atoms of a non-metal or metalloid to those atoms.", "Electrons between the atoms, as in an electride, count as an atom's unless the density has a maximum there.", "The values leave out spin–orbit coupling.", "The remaining notes are on the crystal's structure and ground state.", "r²SCAN binds trivalent Yb too weakly, by about 0.6 eV for each Yb atom beyond its usual error, and divalent YbCl₂ by 0.4, in our tests against measurement. It also puts Yb's filled 4f levels too high, which narrows the gap of a compound of divalent Yb or closes it."], "structure": {"cell": {"a": 4.352, "c": 6.931}, "sites": [["Yb", "1a", 0, 0, 0], ["Mg", "1b", 0, 0, 0.5], ["Ga", "2h", "1/3", "2/3", 0.2118], ["Ga", "2i", "2/3", "1/3", 0.3027]], "relaxed_in": "r²SCAN", "starting_structure": "a calculated one from the Open Quantum Materials Database"}, "values": {"mean_charges_e": {"Yb": 1.29, "Mg": 1.57, "Ga": -0.72}, "charges_of_unlike_sites_e": {"Ga1": -0.62, "Ga2": -0.81}, "mean_basin_volumes_Å3": {"Yb": 16.2, "Mg": 6.7, "Ga": 22.7}}, "ground_state": {"method": "r²SCAN", "program": "our DFT code", "energy_above_hull_meV_per_atom": 0, "magnetic_order": "none"}, "run_times": {"this_property": ["Our DFT code, r²SCAN single point with Bader charges (6 atoms, 1,008 k-points): 24 s on 4 vCPUs (AMD EPYC)."]}}